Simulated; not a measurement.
{"formula": "Fe3Co", "space_group": "Immm", "property": "surface energy and work function", "of": {"face": "(1 0 1)", "terminations": ["Fe, with Fe at 0.66 Å and Co at 1.34 Å beneath it as cut", "Fe, with Co at 0.68 Å beneath it as cut"]}, "method": {"name": "r²SCAN on a slab", "program": "dft", "known_error": "In our r²SCAN tests on four faces of Fe and Ni, work functions were 0.25 to 1.0 eV too low, and Fe's mean surface energy matched measurement; other magnets' are untested."}, "notes": ["The slab was started in the crystal's magnetic order, and no other was tried at the face.", "The surface stress is rough: in our test on one face of a metal, it went from 0.8 to 1.9 N/m with the mesh and the thickness.", "The moments are sizes, for each element's outermost atoms, however deep those lie. Each is within a sphere whose radius is about 0.4 of its atom's shortest bond, so a change in that bond at the face changes the value by that alone.", "The cut breaks 52.2 Fe–Fe (2.46 to 2.83 Å), 23.2 Fe–Co (2.44 to 2.46 Å) and 5.8 Co–Co (2.83 Å) bonds per nm², for the two new faces together.", "The slab's two sides differ, so its energy and stress are their means, and any pair of numbers is in the order of the terminations.", "The slab is bare and stoichiometric. A learned potential (PET-OMat) chose its cut and starting positions, from which r²SCAN relaxed it, with its middle held. A reconstruction may have been missed, and no other thickness was tried.", "The remaining notes are on the crystal's structure and ground state.", "r²SCAN puts the magnetic metals Cr, Fe and Co too low in energy beside many of their compounds, so one that has been made can seem unstable, most of all where that element is among its competing phases.", "r²SCAN can give a metal moments that are too large, or that the real one lacks, and can choose the wrong order."], "values": {"mean_surface_energy_J_per_m2": 2.86, "work_function_eV": [3.84, 3.74], "mean_tensile_surface_stress_averaged_over_directions_N_per_m": 2.4, "outer_atoms_move_out_from_slab_middle_A": [{"Fe": -0.11}, {"Fe": -0.07}], "moment_within_spheres_of_topmost_atoms_μB": [{"Fe": 3.12, "Co": 1.96}, {"Fe": 3.07, "Co": 2.02}], "their_moment_within_spheres_in_the_crystal_μB": [{"Fe": 2.93, "Co": 1.93}, {"Fe": 2.8, "Co": 1.93}]}, "structure": {"cell": {"a": 2.829, "b": 4.013, "c": 8.107}, "sites": [["Fe", "2a", 0, 0, 0], ["Fe", "4j", 0.5, 0, 0.2543], ["Co", "2c", 0.5, 0.5, 0]], "relaxed_in": "r²SCAN", "starting_structure": "a calculated one from the Alexandria database", "slab": {"atoms": 16, "thickness_A": 10.7, "surface_cell": {"a": 4.01, "b": 4.74, "gamma": 115.0}}}, "ground_state": {"method": "r²SCAN", "program": "dft", "energy_above_hull_meV_per_atom": 2, "magnetic_order": "ferromagnetic"}, "notes_on_the_results": {"notes": ["Another cut of this face gives 2.95 J/m².", "Another cut of this face gives 2.83 J/m², as the mean of its two sides."]}, "run_times": {"this_property": ["The learned potential PET-OMat, first guess at the structure, which DFT may not use (4 atoms): 11 s on 4 vCPUs (AMD EPYC).", "The learned potential PET-OMat, screening and relaxations of candidate slabs, 4 runs (at most 96 atoms): from 25 s (1 face) to 79 s (13 faces) on 16 vCPUs (AMD EPYC), summing to 2.6 min.", "r²SCAN relaxation in a fixed cell, 6 runs (spin-polarised, cell with vacuum): from 35 s (12 atoms, 117 k-points, 4 steps) to 2.1 min (32 atoms, 40 k-points, 5 steps) on 16 vCPUs (AMD EPYC), summing to 5.8 min.", "r²SCAN single point, 11 runs (spin-polarised): from 23 s (4 atoms, 4,900 k-points) to 2.4 min (32 atoms, 96 k-points, cell with vacuum) on 16 vCPUs (AMD EPYC), summing to 11 min.", "Together these used 5.1 vCPU-hours.", "These runs were for 6 cuts of its faces together."]}}